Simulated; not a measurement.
{"formula": "Sr4NiO6", "space_group": "R-3c", "property": "electronic permittivity and Born charges", "method": {"name": "HSE06 perturbation theory, with the ions held, on the structure from r²SCAN+U (U = 2.4 eV on Ni)", "program": "dft", "known_error": "In our tests of HSE06 on 19 crystals without moments, the electronic permittivity was typically 2% from the measured one, and at worst 35% too low."}, "notes": ["The indices and the reflectance, at normal incidence, hold well below the gap and above the vibrations, and the polarisability is by Clausius and Mossotti's relation. A single permittivity is a mean over directions, and the single index and the reflectance follow from the mean electronic permittivity. The principal indices are listed lowest first, and the birefringence is their spread.", "Tensors have x along a and y in the plane of a and b, and a Born tensor is that of the atom at its site's listed position, with a row for each direction of the field. An element's sites are numbered in the structure's order.", "The structure's stability wasn't tested in HSE06.", "The remaining notes are on the crystal's structure and ground state.", "In a compound of low-spin Fe, Co or Ni without moments, the gap in r²SCAN+U can be too wide as well as too narrow."], "structure": {"cell": {"a": 9.574, "c": 11.827}, "sites": [["Sr", "6a", 0, 0, 0.25], ["Sr", "18e", 0.3717, 0, 0.25], ["Ni", "6b", 0, 0, 0], ["O", "36f", 0.0244, 0.1775, 0.4051]], "relaxed_in": "r²SCAN+U (U = 2.4 eV on Ni)", "starting_structure": "a guess, made by putting other elements into another crystal's structure, and relaxing or resizing it with learned potentials"}, "values": {"electronic_permittivity": 4.42, "refractive_index": 2.1, "principal_refractive_indices": [2.089, 2.089, 2.132], "birefringence": 0.043, "reflectance_below_the_gap": 0.126, "electronic_polarisability_Å3_per_formula_unit": 19.9, "electronic_permittivity_tensor": [[4.36, 0, 0], [0, 4.36, 0], [0, 0, 4.55]], "born_charges_e": [{"site": "Sr1", "mean": 2.44, "tensor": [[1.57, 0, 0], [0, 1.57, 0], [0, 0, 4.17]]}, {"site": "Sr2", "mean": 2.6, "tensor": [[2.44, 0, 0], [0, 3.11, 0.66], [0, 0.54, 2.27]]}, {"site": "Ni", "mean": 2.19, "tensor": [[2.07, 0.01, 0], [-0.01, 2.07, 0], [0, 0, 2.43]]}, {"site": "O", "mean": -2.07, "tensor": [[-1.69, 0.45, -0.33], [0.29, -2.3, 0.66], [-0.27, 0.61, -2.23]]}]}, "ground_state": {"method": "r²SCAN+U", "program": "dft", "energy_above_hull_meV_per_atom": 18, "magnetic_order": "none"}, "run_times": {"this_property": ["HSE06 single point (22 atoms, 3×3×3 k-mesh): 23 s on 16 vCPUs (AMD EPYC).", "HSE06 DFPT permittivity and Born charges with their ground state (22 atoms, 3×3×3 k-mesh, 4×4×4 k-mesh for the field's response in a reduced basis, 2×2×2 k-mesh for the exact exchange in that response): 27 min on 32 vCPUs (AMD EPYC).", "Together these used 15 vCPU-hours."]}}